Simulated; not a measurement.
{"formula": "V5As4", "space_group": "I4/m", "property": "electric field gradients and quadrupole couplings", "method": {"name": "r²SCAN", "program": "dft", "known_error": "In our tests on 74 crystals, none a known magnet or with a U, 83 quadrupole couplings lay typically 10% from the measured ones, but small ones can be far off, and in four salts with nearly degenerate d orbitals Fe's Mössbauer splittings were mostly 1.6 to 3 times too large."}, "notes": ["The gradients are for atoms at rest. Vzz is the tensor's principal value of largest size. A coupling is the size of eQVzz/h, for the isotope's tabulated quadrupole moment Q (Stone, IAEA, INDC(NDS)-0833, 2021). A site's number counts its element's sites in the structure's order.", "The gradients are those of the magnetic state, whose order, uneven filling of the orbitals or slight distortion can give a site a gradient or an asymmetry that the structure's symmetry forbids. Where it makes a site's atoms differ, the largest is given. An NQR line leaves out the hyperfine field of that order, which would split it."], "caution": "Some of these results are doubtful; see the notes after them.", "values": {"sites": {"V1": {"Vzz_1e21_V_per_m2": -2.73, "asymmetry": 0.05, "isotope": "51V", "quadrupole_coupling_size_MHz": 3.43, "highest_NQR_line_MHz": 0.735}, "V2": {"Vzz_1e21_V_per_m2": -2.67, "asymmetry": 0.33, "isotope": "51V", "quadrupole_coupling_size_MHz": 3.36, "highest_NQR_line_MHz": 0.713}, "As": {"Vzz_1e21_V_per_m2": -9.28, "asymmetry": 0.0, "Vzz_axis": "at right angles to c (towards a neighbouring V)", "isotope": "75As", "quadrupole_coupling_size_MHz": 69.7, "highest_NQR_line_MHz": 34.9}}}, "structure": {"cell": {"a": 9.282, "c": 3.242}, "sites": [["V", "2a", 0, 0, 0], ["V", "8h", 0.3078, 0.3763, 0], ["As", "8h", 0.0585, 0.2814, 0]], "relaxed_in": "r²SCAN", "starting_structure": "a calculated one from the Open Quantum Materials Database"}, "ground_state": {"method": "r²SCAN", "program": "dft", "energy_above_hull_meV_per_atom": 36, "magnetic_order": "antiferromagnetic", "kind_of_order_is_decided_in_this_method": false}, "notes_on_the_results": {"notes": ["Among the atoms of As, Vzz lies along 2 different directions.", "By Löwdin's projections, As's p orbital along the axis of Vzz holds 1.31 electrons, and the two across it 1.19 each on average. These counts move charge from anions to cations, so they compare only between sites with like neighbours, and to about 0.03 electron. In our tests an imbalance of under 0.2 electron followed the gradient poorly.", "At V1 and V2, a coarser mesh of k-points may change the gradient by up to a quarter, or by 0.04 × 10²¹ V/m² where it is small.", "The remaining notes are on the crystal's structure and ground state.", "The magnetic order is undecided, since the lowest states are too close to rank with confidence. DFT often gives a metal weak moments that the real one lacks, so this one's may not be real."]}, "run_times": {"this_property": ["r²SCAN single point with electric field gradients, 2 runs (9 atoms, spin-polarised): 4.0 min (1,440 k-points) and 9.6 min (3,000 k-points) on 16 vCPUs (AMD EPYC).", "r²SCAN single point (9 atoms, 648 k-points, spin-polarised): 2.1 min on 16 vCPUs (AMD EPYC).", "Together these used 4.2 vCPU-hours."]}}